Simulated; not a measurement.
{"formula": "K5HCl4", "space_group": "Immm", "property": "refractive index and optical absorption", "method": {"name": "r²SCAN+rVV10 by independent particles, moved to HSE06's gap, without excitons, local fields, phonons or spin–orbit coupling", "program": "dft", "known_error": "In our tests on 54 crystals with direct gaps over 1.2 eV, it missed the refractive index measured below the gap by 3% on average, while Abbe numbers were about a quarter too high, and absorption near the edge was often only half the measured."}, "notes": ["The onsets rest on HSE06's gap, which is too narrow in such halides, and leave out excitons, which lower a real edge and so take back part of that error. In our tests on five, that gap lay from 1.5 eV under the measured edge of absorption to 0.3 above it.", "Coordinates of k are in the reciprocal axes of the conventional cell.", "The remaining notes are on the crystal's structure and ground state.", "The gap in r²SCAN+rVV10 is typically 20 to 30% too narrow, by our tests."], "structure": {"cell": {"a": 4.328, "b": 6.181, "c": 21.748}, "sites": [["K", "2a", 0, 0, 0], ["K", "4i", 0, 0, 0.202], ["K", "4i", 0, 0, 0.4089], ["H", "2d", 0.5, 0, 0.5], ["Cl", "4j", 0.5, 0, 0.0997], ["Cl", "4j", 0.5, 0, 0.3045]], "relaxed_in": "r²SCAN+rVV10", "starting_structure": "a calculated one from the Alexandria database"}, "values": {"refractive_index_at_long_wavelengths": 1.55, "electronic_permittivity": 2.41, "refractive_index_at_589_nm": 1.57, "refractive_index_at_589_nm_by_polarisation": {"along a": 1.57, "along b": 1.58, "along c": 1.57}, "birefringence_at_long_wavelengths": 0.003, "birefringence_at_589_nm": 0.004, "abbe_number": 38, "onset_of_direct_absorption_at_1_per_μm_eV": 5.32, "onset_above_band_gap_eV": 0.49, "onset_of_direct_absorption_at_10_per_μm_eV": 5.49, "direct_absorption_at_589_nm_per_μm": 0, "efficiency_of_an_ideal_solar_cell_0.5_μm_thick_by_direct_absorption_percent": 0.0}, "ground_state": {"method": "r²SCAN+rVV10", "program": "dft", "energy_above_hull_meV_per_atom": 11, "magnetic_order": "none"}, "notes_on_the_results": {"notes": ["Every transition is moved up by 0.66 eV, which makes the least direct gap 5.29 eV, as in HSE06. The band gap in HSE06 is 4.82 eV, and without phonons nothing is absorbed between the two.", "The transition across r²SCAN+rVV10's least direct gap, at the zone-boundary point k = (0, 0, 1), is allowed: its Kane energy 2|p|²/m is 1.18 eV, as a mean over polarisations (0.00 along a, 0.00 along b and 3.5 along c).", "Some polarisation reaches 1 per μm at 5.29 eV, and at 5.48 eV all of them do, a spread of 0.18 eV. By axis, it is first reached at 5.48 eV along a, 5.42 eV along b and 5.29 eV along c.", "Up to 12 eV, the mean ε₂, smoothed by 0.1 eV, has peaks of 1.5 at 6.2 eV and 3.1 at 9.3 eV."]}, "run_times": {"this_property": ["HSE06 single point with band energies (10 atoms, 25 k-points, bands at 6 k-points): 15 s on 16 vCPUs (Intel Xeon).", "r²SCAN+rVV10 single point with independent-particle optics (10 atoms, 64 k-points, 89 bands, k·p interpolation between the k-points): 51 s on 4 vCPUs (Intel Xeon).", "r²SCAN+rVV10 single point with independent-particle optics (10 atoms, 64 k-points, 1 k-point for the optics, 29 empty bands): 30 s on 4 vCPUs (Intel Xeon).", "Together these used 9.4 vCPU-minutes."]}}